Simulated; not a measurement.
{"material": "amorphous Si₂₆Ge₂₅Te₂₅Se₂₄", "family": "selector and phase-change alloys", "design": {"base": "Ge", "second": "Te", "second_percent": 25, "third": "Si", "third_percent": 26, "fourth": "Se", "fourth_percent": 24}, "nominal_atomic_percent": {"Ge": 25.0, "Se": 24.0, "Si": 26.0, "Te": 25.0}, "method": "One cell of this glass, which learned potentials quenched from the melt and DFT then relaxed. One cell's values scatter about the glass's. The melts were cooled under a load, which was chosen to bring six trial glasses near their measured densities. So fast a quench leaves more disorder than a real glass has, and the composition may really crystallise or unmix. VASP then calculated the cells in r²SCAN+rVV10 at one k-point, without spin. A cell counts as relaxed if no force is over 0.15 eV/Å. A learned potential proposes how the ions follow a strain or a field, and directions in which it slides are pinned. That can leave one cell's modulus a fifth too high. The moduli are Voigt's averages, an upper bound. Neighbours are counted within 0.4 Å of the sum of their covalent radii but not across four-membered rings, and their means are over the atoms. The mean bond length averages each kind of bond's median. The formation energy is from the elements' crystals and molecules, whose runs had their own cutoff and k-meshes, with no correction. The electrons' responses are plain r²SCAN's. The spectrum is of independent electrons on a finer mesh, with the empty bands raised by HSE06's shift. Tauc's line is fitted where α is 100,000 to 400,000 per cm. The index is at 1550 nm, from that spectrum alone. The index leaves out the defects' absorption, below the Tauc gap or under 0.25 eV in r²SCAN. A nearly gapless cell's index can be a fifth from the others'.", "check_against_measurements": {"summary": "Against measurements on chalcogenide films and glasses, this method's mean error, and its root-mean-square error in a change, were: density 3% low and 4% (32 cases, and 1 with no value); Young's modulus 14% low and 20% (32 cases); index 7% high and 11% (18 cases); dielectric constant κ 4% high and 24% (8 cases, and 2 with no value); Tauc gap 22% low and 29% (27 cases). Over amorphous materials of all sorts, they were 1% high and 2% for 50 bond lengths, and 1% high and 13% for 53 coordination numbers. Between like materials the Tauc gap did no better than predicting no change. There were too few cases to judge dielectric constant κ. No formation energy or thermal conductivity was compared.", "properties": {"density": {"bar": "met", "least_change_taken_as_resolved": "10%"}, "Young's modulus": {"bar": "missed, with an error in a change of 20%, against a bar of 13% and 44% for predicting no change", "least_change_taken_as_resolved": "22%"}, "refractive index": {"bar": "missed, with an error in a change of 11%, against a bar of 3.5% and 22% for predicting no change", "least_change_taken_as_resolved": "13%"}, "mean bond length": {"bar": "missed, with an error in a change of 2.7% among films, against a bar of 2% and 22% for predicting no change", "least_change_taken_as_resolved": "4%"}, "mean coordination number": {"bar": "missed, with an error in a change of 13% (15% among films), against a bar of 10% and 69% for predicting no change", "least_change_taken_as_resolved": "17%"}}, "failed": {"Tauc gap, between like materials": "an error in a change of 29%, against a bar of 9% and 24% for predicting no change"}}, "atoms_in_the_cell": {"Ge": 25, "Se": 24, "Si": 26, "Te": 25}, "density_g_per_cm3": 4.405, "youngs_modulus_gpa": 37.006, "mean_coordination": 3.0, "mean_bond_length_angstrom": 2.453, "formation_energy_ev_per_atom": -0.063, "static_dielectric_constant": 14.849, "refractive_index": 3.323, "tauc_gap_ev": 0.918, "bulk_modulus_gpa": 26.424, "shear_modulus_gpa": 14.609, "electronic_dielectric_constant": 10.885, "hse06_gap_between_levels_at_gamma_ev": 0.682, "failures": [], "structure_from_the_learned_potential": {"cubic_cell_side_angstrom": 14.278, "positions_angstrom": {"Ge": [[13.075, 4.154, 4.207], [12.145, 8.32, 0.304], [12.082, 4.728, 11.163], [10.099, 5.364, 12.413], [2.867, 0.194, 2.179], [13.677, 1.481, 1.82], [7.761, 3.151, 2.91], [7.667, 4.118, 0.624], [6.053, 2.039, 0.103], [1.806, 7.697, 0.14], [12.349, 4.587, 7.812], [13.518, 13.728, 11.849], [2.101, 10.246, 13.928], [13.426, 8.718, 2.504], [9.84, 2.144, 6.544], [0.5, 0.882, 6.63], [9.903, 7.226, 14.05], [1.097, 7.103, 2.442], [13.907, 3.34, 6.384], [3.742, 12.008, 12.65], [12.089, 1.466, 11.554], [13.848, 13.966, 0.052], [8.341, 6.045, 10.808], [5.328, 10.371, 11.721], [10.741, 5.821, 6.356]], "Se": [[0.829, 1.86, 9.469], [3.025, 8.072, 3.459], [3.62, 6.178, 14.005], [4.114, 8.419, 10.939], [2.762, 9.952, 6.695], [1.907, 13.845, 14.203], [8.236, 6.418, 1.282], [0.547, 10.671, 1.669], [13.425, 3.235, 12.44], [11.383, 4.302, 1.098], [0.714, 7.037, 6.203], [5.737, 9.852, 4.723], [3.609, 12.177, 2.838], [6.344, 5.459, 12.034], [11.619, 12.016, 2.835], [0.849, 3.288, 1.083], [8.929, 8.929, 3.515], [6.413, 9.855, 8.13], [12.488, 14.211, 7.075], [3.842, 2.573, 13.446], [4.557, 12.96, 6.787], [13.862, 10.749, 5.833], [11.704, 6.116, 4.199], [5.623, 9.629, 1.318]], "Si": [[11.915, 10.581, 13.579], [12.964, 11.383, 11.587], [6.383, 9.131, 13.492], [4.92, 10.71, 6.654], [0.777, 4.68, 2.907], [8.673, 9.02, 13.026], [8.818, 4.416, 6.42], [5.524, 11.935, 1.668], [2.985, 2.706, 9.754], [6.284, 11.414, 9.784], [1.166, 14.017, 10.349], [7.823, 10.774, 4.329], [12.355, 10.255, 4.165], [3.297, 4.935, 7.758], [4.215, 1.601, 11.435], [13.235, 12.141, 7.624], [6.92, 0.261, 9.125], [3.453, 13.717, 10.908], [12.966, 11.878, 0.971], [11.832, 2.77, 2.702], [10.361, 9.547, 5.182], [9.777, 3.52, 13.916], [4.954, 13.219, 9.057], [2.787, 7.876, 5.722], [1.492, 4.853, 6.294], [5.117, 7.308, 12.665]], "Te": [[9.339, 11.666, 6.121], [7.494, 4.921, 8.546], [13.835, 6.809, 13.298], [8.752, 8.613, 10.539], [4.753, 6.747, 6.836], [7.568, 12.766, 2.879], [9.961, 1.153, 13.099], [5.828, 13.217, 13.798], [9.822, 1.552, 3.767], [13.278, 6.298, 9.537], [0.525, 0.034, 3.663], [11.784, 10.949, 9.376], [2.798, 5.158, 10.196], [8.391, 12.752, 10.167], [7.512, 0.826, 6.714], [7.061, 4.905, 4.705], [10.534, 8.197, 7.275], [1.299, 12.336, 8.479], [9.507, 11.301, 13.662], [5.581, 1.766, 2.726], [10.984, 2.936, 9.447], [6.63, 2.047, 10.903], [2.768, 4.058, 4.262], [0.933, 10.246, 11.533], [4.199, 2.586, 7.536]]}}, "structure_relaxed_by_dft": {"cubic_cell_side_angstrom": 14.222, "positions_angstrom": {"Ge": [[13.046, 4.089, 4.172], [12.075, 8.306, 0.306], [12.005, 4.774, 11.151], [10.038, 5.379, 12.406], [2.911, 0.201, 2.123], [13.65, 1.474, 1.791], [7.77, 3.03, 2.893], [7.578, 4.091, 0.637], [6.097, 1.82, 0.157], [1.808, 7.616, 0.175], [12.302, 4.56, 7.772], [13.439, 13.666, 11.74], [2.094, 10.098, 13.861], [13.376, 8.709, 2.453], [9.897, 2.084, 6.593], [0.556, 0.877, 6.709], [9.805, 7.218, 14.053], [1.031, 7.028, 2.456], [13.865, 3.295, 6.363], [3.551, 11.942, 12.563], [12.005, 1.468, 11.446], [13.792, 13.945, 14.219], [8.302, 6.051, 10.758], [5.186, 10.32, 11.67], [10.712, 5.774, 6.273]], "Se": [[0.798, 1.863, 9.402], [2.965, 8.046, 3.416], [3.629, 6.137, 13.983], [4.107, 8.329, 10.812], [2.75, 9.967, 6.609], [1.93, 13.89, 14.023], [8.202, 6.376, 1.389], [0.592, 10.662, 1.65], [13.375, 3.215, 12.329], [11.383, 4.274, 1.111], [0.644, 7.033, 6.115], [5.742, 9.817, 4.716], [3.549, 12.113, 2.82], [6.274, 5.422, 11.94], [11.614, 12.037, 2.8], [0.951, 3.246, 1.06], [8.926, 8.903, 3.469], [6.426, 9.825, 8.132], [12.471, 14.148, 7.241], [3.936, 2.562, 13.436], [4.56, 12.939, 6.783], [13.882, 10.786, 5.704], [11.676, 6.071, 4.125], [5.514, 9.537, 1.306]], "Si": [[11.872, 10.542, 13.512], [12.918, 11.312, 11.508], [6.293, 9.104, 13.421], [4.927, 10.68, 6.649], [0.803, 4.611, 2.894], [8.591, 9.009, 13.019], [8.82, 4.342, 6.423], [5.466, 11.839, 1.663], [2.954, 2.731, 9.757], [6.253, 11.37, 9.795], [1.145, 13.966, 10.291], [7.813, 10.748, 4.294], [12.322, 10.239, 4.098], [3.191, 4.959, 7.774], [4.22, 1.619, 11.409], [13.219, 12.04, 7.579], [6.944, 0.271, 9.132], [3.426, 13.692, 10.85], [12.944, 11.848, 0.925], [11.786, 2.703, 2.693], [10.36, 9.523, 5.132], [9.717, 3.54, 13.917], [4.975, 13.19, 9.05], [2.733, 7.879, 5.686], [1.463, 4.867, 6.246], [5.086, 7.264, 12.579]], "Te": [[9.36, 11.656, 6.068], [7.428, 5.066, 8.461], [13.806, 6.896, 13.131], [8.792, 8.62, 10.532], [4.674, 6.745, 6.844], [7.522, 12.723, 2.833], [9.923, 1.18, 13.054], [5.682, 13.114, 13.729], [9.836, 1.461, 3.814], [13.076, 6.391, 9.494], [0.59, 0.046, 3.633], [11.809, 10.729, 9.281], [2.629, 5.164, 10.215], [8.369, 12.681, 10.209], [7.505, 0.844, 6.742], [7.017, 4.727, 4.744], [10.532, 8.15, 7.219], [1.349, 12.262, 8.456], [9.465, 11.267, 13.701], [5.485, 1.705, 2.787], [10.826, 2.991, 9.402], [6.645, 2.062, 10.891], [2.83, 4.095, 4.243], [0.976, 10.206, 11.426], [4.213, 2.655, 7.569]]}}, "run_times": ["melt and quench on a learned NEP in LAMMPS, and an anneal on PET-MAD-S 1.6, 6 runs (100 atoms): 806 to 1,260 s each on 4 vCPUs (AMD EPYC, Intel Xeon).", "r²SCAN+rVV10 relaxation in VASP, 6 runs (100 atoms): 324 to 997 s each on 16 vCPUs (AMD EPYC, Intel Xeon).", "r²SCAN response to a field in VASP, 4 runs (100 atoms): 1,270 to 4,344 s each on 16 vCPUs (AMD EPYC, Intel Xeon).", "r²SCAN+rVV10 force constants in VASP, 4 runs (100 atoms): 414 to 634 s each on 16 vCPUs (AMD EPYC, Intel Xeon).", "r²SCAN+rVV10 elastic constants in VASP, 5 runs (100 atoms): 638 to 1,378 s each on 16 vCPUs (AMD EPYC, Intel Xeon).", "HSE06 levels in VASP, 4 runs (100 atoms): 153 to 209 s each on 16 vCPUs (AMD EPYC, Intel Xeon).", "r²SCAN optical spectrum in VASP, 4 runs (100 atoms): 499 to 812 s each on 16 vCPUs (AMD EPYC, Intel Xeon).", "r²SCAN+rVV10 elastic constants in VASP, with no result: 1,738 s on 16 vCPUs (AMD EPYC)."]}